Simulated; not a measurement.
{"formula": "Sc3Co2Ru", "space_group": "P4/mmm", "property": "magnetic ordering temperature, exchange couplings and magnons", "method": {"name": "r²SCAN linear response, with a classical Monte Carlo", "program": "The DFT code and UppASD 6.0.2"}, "notes": ["The spins are turned slightly, with all the electrons free to relax, and the energy is mapped on E = −Σ J e·e over pairs of unit vectors, so a positive J favours parallel spins.", "The model leaves out anisotropy, which can hold a collinear order against a small gain.", "The Curie–Weiss temperature is much rougher than an ordering temperature, and can have the wrong sign where couplings compete.", "A coupling's neighbours are the number of such pairs that an atom of its first site has, on average.", "An element's sites are numbered as they come in the structure.", "The remaining notes are on the crystal's structure and ground state.", "r²SCAN puts the magnetic metals Cr, Fe and Co too low in energy beside many of their compounds, so one that has been made can seem unstable, most of all where that element is among its competing phases.", "r²SCAN can give a metal moments that are too large, or that the real one lacks, and can choose the wrong order."], "caution": "Some of these results are doubtful; see the notes after them.", "values": {"neel_temperature_K": null, "mean_field_temperature_K": null, "curie_weiss_temperature_K": 433, "model_keeps_the_order": false, "magnon_bandwidth_meV": null, "mean_spins_by_hirshfeld_partitioning_μB": {"Co": 1.06}, "chief_couplings": [{"pair": "Co–Co", "distance_Å": 3.04, "neighbours": 1, "spins": "opposed", "J_meV": 9.9}, {"pair": "Co–Co", "distance_Å": 3.18, "neighbours": 4, "spins": "parallel", "J_meV": 26.3}, {"pair": "Co–Co", "distance_Å": 4.4, "neighbours": 4, "spins": "opposed", "J_meV": -5.4}, {"pair": "Co–Co", "distance_Å": 5.43, "neighbours": 4, "spins": "opposed", "J_meV": -1.6}, {"pair": "Co–Co", "distance_Å": 6.32, "neighbours": 1, "spins": "parallel", "J_meV": -15.6}, {"pair": "Co–Co", "distance_Å": 6.36, "neighbours": 4, "spins": "parallel", "J_meV": 11.5}, {"pair": "Co–Co", "distance_Å": 9.36, "neighbours": 2, "spins": "opposed", "J_meV": -5.5}]}, "structure": {"cell": {"a": 3.182, "c": 9.357}, "sites": [["Sc", "1a", 0, 0, 0], ["Sc", "2g", 0, 0, 0.3315], ["Co", "2h", 0.5, 0.5, 0.1625], ["Ru", "1d", 0.5, 0.5, 0.5]], "relaxed_in": "r²SCAN", "starting_structure": "a calculated one from the Alexandria database"}, "ground_state": {"method": "r²SCAN", "program": "dft", "energy_above_hull_meV_per_atom": 9, "magnetic_order": "antiferromagnetic"}, "notes_on_the_results": {"notes": ["In this calculation it is a metal. The moment on Sc2 (0.28 μB) counts as induced, and not as a spin. Induced moments are by Hirshfeld's partitioning. The spins of Co are given the atoms' own moments, by Hirshfeld's partitioning, since the DFT code's figure for the moment that turns with each is much smaller, or of the other sign. The magnons depend on that choice, and are rough.", "All of one atom's couplings add up to: Co +180 meV. In such a sum each counts as positive where it favours this order. The model fades them out between 12 and 24 Å, and each sum is of the faded ones, though the chief couplings are given whole. In the model, parallel spins lie 34 meV per spin above this order, with the structure held.", "Cooled in UppASD, the model ends in a spiral or canted state, 3.9 meV per spin below this order. That gain is 4.1% of the cooled state's energy. In that state the Co–Co pairs at 6.32 Å that are parallel in this order have a mean cosine of −0.57, and the Co–Co pairs at 9.36 Å that are opposed in this order have a mean cosine of 0.00.", "In a classical Monte Carlo (UppASD) the cooled state orders at 540 K, against 728 K in mean field. Since that state isn't the collinear order that was calculated, neither of its temperatures is given as a value. Couplings from small turns may not hold so far from the calculated order, so they suggest only that turning some spins would lower it. Moments this small change their size as they turn, which the model leaves out, so the temperatures may be wrong by a factor of two or more.", "The response is on a k-mesh of 726 points, with a smearing of 0.1 eV.", "A metal's distant couplings converge slowly. In our test on 142 metals of up to 16 atoms, by the force theorem, a k-mesh 1.5 times as fine, with the couplings faded out by 36 Å, changed the mean-field temperature by a median 1%. It changed those stiffnesses and magnon speeds that we would give as values by a median 3%, and one in ten by over 14%, and it reversed the order's stability against small turns in 9 of the metals."]}, "run_times": {"this_property": ["r²SCAN single point (12 atoms, 72 k-points, spin-polarised, light settings): 17 s on 4 vCPUs (AMD EPYC).", "r²SCAN single point with exchange couplings (12 atoms, 726 k-points, spin-polarised): 14 min on 16 vCPUs (Intel Xeon).", "UppASD, classical Heisenberg Monte Carlo temperature scan with the model's ground state (4 spins and 2,450 couplings per cell, supercells of some thousands of spins): 15 min on 4 vCPUs (AMD EPYC).", "Together these used 4.7 vCPU-hours."]}}